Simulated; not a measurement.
{"formula": "Y2Ir5InB2", "space_group": "P4/mbm", "property": "electric field gradients and quadrupole couplings", "method": {"name": "r²SCAN", "program": "dft", "known_error": "These runs use's own PAW data, which differ from the ground state's."}, "notes": ["The gradients are for atoms at rest. Vzz is the tensor's principal value of largest size. A coupling is the size of eQVzz/h, for the isotope's tabulated quadrupole moment Q (Stone, IAEA, INDC(NDS)-0833, 2021). A site's number counts its element's sites in the structure's order.", "Spin–orbit coupling is left out, which can move the gradients at and beside Ir and In. In our tests it moved some heavy elements' by next to nothing, and Bi's in Bi₂Se₃ by over half."], "caution": "Some of these results are doubtful; see the notes after them.", "values": {"sites": {"Y": {"Vzz_1e21_V_per_m2": 5.54, "asymmetry": 0.48}, "Ir1": {"Vzz_1e21_V_per_m2": 17.8, "asymmetry": 0.69, "Vzz_axis": "along c", "isotope": "191Ir", "quadrupole_coupling_size_MHz": 352, "highest_NQR_line_MHz": 189}, "Ir2": {"Vzz_1e21_V_per_m2": -9.32, "asymmetry": 0.6, "Vzz_axis": "at right angles to c", "isotope": "191Ir", "quadrupole_coupling_size_MHz": 184, "highest_NQR_line_MHz": 97.4}, "In": {"Vzz_1e21_V_per_m2": 8.56, "asymmetry": 0.0, "isotope": "115In", "quadrupole_coupling_size_MHz": 160, "highest_NQR_line_MHz": 26.6}, "B": {"Vzz_1e21_V_per_m2": 0.34, "asymmetry": 0.79, "isotope": "11B", "quadrupole_coupling_size_MHz": 0.338, "highest_NQR_line_MHz": 0.186}}}, "structure": {"cell": {"a": 9.712, "c": 3.183}, "sites": [["Y", "4g", 0.1775, 0.6775, 0], ["Ir", "2c", 0, 0.5, 0.5], ["Ir", "8j", 0.0694, 0.2274, 0.5], ["In", "2a", 0, 0, 0], ["B", "4g", 0.3799, 0.8799, 0]], "relaxed_in": "r²SCAN", "starting_structure": "a calculated one from the Alexandria database"}, "ground_state": {"method": "r²SCAN", "program": "dft", "energy_above_hull_meV_per_atom": 0, "magnetic_order": "none"}, "notes_on_the_results": {"notes": ["By Löwdin's projections in the DFT code, Ir1's d orbitals hold 7.88 electrons, and dxy + dx²−y² − (dxz + dyz)/2 − dz² is +0.05, with z along the axis of Vzz; Ir2's d orbitals hold 8.01 electrons, and dxy + dx²−y² − (dxz + dyz)/2 − dz² is +0.12, with z along the axis of Vzz. These counts move charge from anions to cations, so they compare only between sites with like neighbours, and to about 0.03 electron. A positive imbalance makes Vzz more positive, but uneven p orbitals, which aren't counted, often outweigh it.", "The gradient at Ir1 and Ir2 is less sure than the known error says.", "At Y, In and B, a coarser mesh of k-points may change the gradient by up to a quarter, or by 0.04 × 10²¹ V/m² where it is small."]}, "run_times": {"this_property": ["r²SCAN single point with electric field gradients (20 atoms, 640 k-points): 2.8 min on 4 vCPUs (Intel Xeon).", "r²SCAN single point with electric field gradients on a coarser k-mesh as a check (20 atoms, 288 k-points): 86 s on 4 vCPUs (Intel Xeon).", "r²SCAN single point (20 atoms, 288 k-points): 11 s on 16 vCPUs (AMD EPYC).", "Together these used 20 vCPU-minutes."]}}